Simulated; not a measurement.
{"formula": "K5SbO5", "space_group": "C2", "property": "spin–orbit splittings at the band edges", "method": {"name": "r²SCAN with spin–orbit coupling", "program": "dft", "known_error": "In our tests on 11 semiconductors with no atom heavier than tellurium, r²SCAN's split-off energies were typically 5% under the measured ones (in Carrier and Wei, arXiv:cond-mat/0403409), while its gaps are usually too narrow, and its spin splittings have had only one test against measurement (Sakano et al., arXiv:1205.3005)."}, "notes": ["The bands, and so the gap, were made self-consistent with spin–orbit coupling, with no atom moved.", "Coordinates of k are in the reciprocal axes of the conventional cell.", "The remaining notes are on the crystal's structure and ground state.", "The gap in r²SCAN is typically 20 to 30% too narrow, by our tests."], "caution": "The crystal's structure or ground state is in some doubt; see the notes after the results.", "values": {"r²SCAN_gap_without_the_coupling_eV": 1.85, "r²SCAN_gap_with_the_coupling_eV": 1.85, "valence_top_at": "zone-boundary point k = (1, 0, −0.5)", "conduction_bottom_at": "Γ", "valence_spin_splitting_meV": 0, "valence_spin_splitting_coefficient_α_eV_Å": "under 0.05", "conduction_spin_splitting_meV": 0, "conduction_spin_splitting_coefficient_α_eV_Å": "under 0.05"}, "structure": {"cell": {"a": 11.565, "b": 5.496, "c": 7.061, "beta": 110.84}, "sites": [["K", "2a", 0, 0, 0], ["K", "4c", 0.1653, 0.4708, 0.3368], ["K", "4c", 0.1955, 0.4754, 0.8067], ["Sb", "2b", 0, 0.0107, 0.5], ["O", "2b", 0, 0.3608, 0.5], ["O", "4c", 0.1244, 0.9424, 0.3728], ["O", "4c", 0.1347, 0.9577, 0.773]], "relaxed_in": "r²SCAN", "starting_structure": "a calculated one from the Open Quantum Materials Database"}, "ground_state": {"method": "r²SCAN", "program": "dft", "energy_above_hull_meV_per_atom": 57, "magnetic_order": "none"}, "notes_on_the_results": {"notes": ["Without the coupling, neither edge is a threefold level that lies clear of the other bands, so no split-off energy is given.", "Spins at the valence edge: the band's two branches lie within 1 meV of each other. Near the zone-boundary point k = (1, 0, −0.5) they have no splitting that is linear in k, or one with a coefficient under 0.05 eV Å. The fit gives about 0.005, which is too small to be resolved here.", "Spins at the conduction edge: the band's two branches lie within 1 meV of each other. Near Γ they have no splitting that is linear in k, or one with a coefficient under 0.05 eV Å. The fit gives about 0.017, which is too small to be resolved here.", "The remaining notes are on the crystal's structure and ground state.", "The crystal lies 57 meV per atom above another structure of this formula, one built by analogy with a form of Na₅TaO₅, in space group C2/c."]}, "run_times": {"this_property": ["r²SCAN+SOC single point with band energies (11 atoms, 48 k-points, with a search for the band edges over many further k-points): 29 s on 16 vCPUs (AMD EPYC)."]}}